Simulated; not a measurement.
{"formula": "PbCrVO5", "space_group": "C2/c", "property": "band gap", "method": {"name": "HSE06, without phonons or spin–orbit coupling, but for the values that name the coupling", "program": "dft", "known_error": "In our tests on 44 magnetic insulators of 3d metals, HSE06 missed the measured gap, mostly an edge of absorption, by 0.7 eV on average, and was usually too wide."}, "notes": ["Excitations within a partly filled d shell can absorb light far below this gap.", "That is with the moments along c, and is only an estimate, since a magnet's band edges may be other states in the two methods.", "Coordinates of k are in the reciprocal axes of the conventional cell.", "The remaining notes are on the crystal's structure and ground state.", "r²SCAN+U can choose the wrong magnetic order, or give one to a crystal that really has none."], "values": {"band_gap_eV": 2.61, "gap_type": "indirect", "valence_top_at": "zone-boundary point k = (0.5, 0.5, −0.5)", "conduction_bottom_at": "Γ", "least_direct_gap_eV": 2.93, "least_direct_gap_at": "zone-boundary point k = (0.5, 0.5, −0.5)", "band_gap_with_spin_orbit_eV": 2.64, "sizes_of_the_largest_moments_within_atomic_spheres_μB": {"Cr": 2.37}}, "structure": {"cell": {"a": 6.983, "b": 9.179, "c": 7.314, "beta": 115.26}, "sites": [["Pb", "4e", 0, 0.3064, 0.25], ["Cr", "4a", 0, 0, 0], ["V", "4e", 0, 0.6881, 0.25], ["O", "4e", 0, 0.065, 0.25], ["O", "8f", 0.094, 0.2039, 0.6086], ["O", "8f", 0.1989, 0.4209, 0.9044]], "relaxed_in": "r²SCAN+U (U = 1 eV on Cr and 1 eV on V)", "starting_structure": "a calculated one from the Alexandria database"}, "ground_state": {"method": "r²SCAN+U", "program": "dft", "energy_above_hull_meV_per_atom": 43, "band_gap_eV": 1.5, "band_gap_with_spin_orbit_eV": 1.53, "magnetic_order": "antiferromagnetic"}, "notes_on_the_results": {"notes": ["The gap with spin–orbit coupling is HSE06's, plus the 0.03 eV that the coupling adds to the gap in r²SCAN+U on this structure."]}, "run_times": {"this_property": ["HSE06 single point with band energies (16 atoms, 45 k-points, bands at 6 k-points, spin-polarised): 60 s on 16 vCPUs (Intel Xeon)."]}}